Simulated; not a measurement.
{"formula": "V2MoCo9", "space_group": "R3m", "property": "relaxed structure and formation energy", "method": {"name": "r²SCAN", "program": "dft", "known_error": "On magnetic metals in our tests, it missed measured formation enthalpies by 0.08 eV per atom and volumes by 2% on average. Its competing phases and elements may have used any of our builds. Put on one zero, their energies agreed within 0.13 meV per atom in nine of ten, but about one magnetic run in fifty ended in another state."}, "notes": ["A learned potential took the relaxation's first steps, and DFT finished it. No distortion of lower symmetry was looked for, except any that an order of spins or orbitals brings, so the crystal may be unstable against one.", "The hull is built from a list of measured and predicted phases of these elements, in the same method. Most of those were relaxed by a learned potential and then loosely by DFT, which in a few left the potential's cell as it was.", "In our tests the cohesive energies of 22 transition metals missed by 0.4 eV per atom on average, and a compound carries its elements' errors in proportion.", "The states at the Fermi level are averaged over about 0.1 eV.", "A label such as V1 counts that element's sites, in the structure's order.", "The formation energy is relative to bcc V, bcc Mo and ferromagnetic fcc Co (lower in r²SCAN than its usual form).", "Our list of phases has no other structure of this formula, so none was compared.", "The relaxed crystal is itself among the listed phases, one from the Materials Project.", "r²SCAN puts the magnetic metals Cr, Fe and Co too low in energy beside many of their compounds, so one that has been made can seem unstable, most of all where that element is among its competing phases. In our tests, the formation energies of CoSb, Co₂P, Zr₂Co, HfCo₂, FeGe, FeSi and Cr₃Si lay about 0.1 to 0.2 eV per atom above measured ones, but those of Pt's alloys with Cr or Fe (CrPt₃, FePt, FePt₃ and Fe₃Pt) lay about as far below.", "r²SCAN can give a metal moments that are too large, or that the real one lacks, and can choose the wrong order."], "values": {"formation_energy_eV_per_atom": 0.025, "energy_above_hull_meV_per_atom": 81, "cohesive_energy_eV_per_atom": 4.77, "band_gap_eV": 0.0, "states_at_fermi_level_per_eV_per_atom": 0.64, "unenhanced_sommerfeld_coefficient_mJ_per_K2_per_mol_of_atoms": 1.5, "density_g_per_cm3": 9.18, "volume_Å3_per_atom": 10.98, "magnetic_order": "ferrimagnetic", "kind_of_order_is_decided_in_this_method": true, "net_moment_μB_per_formula_unit": 4.81, "dimensions_of_bonding": 3, "is_polar": true, "nearest_neighbours_Å": {"Co–Co": 2.44, "V–Co": 2.45, "Mo–Co": 2.48}, "neighbours": {"V1": "12 Co (3 at 2.45, 6 at 2.50 and 3 at 2.53 Å) [anticuboctahedron]", "V2": "12 Co at 2.50 Å [cuboctahedron]", "Mo": "12 Co (3 at 2.48, 6 at 2.50 and 3 at 2.55 Å) [anticuboctahedron]", "Co1": "2 V at 2.45 and 2.50 Å, 8 Co (2 at 2.45, 4 at 2.48 and 2 at 2.56 Å) and 2 Mo at 2.50 Å [anticuboctahedron]", "Co2": "8 Co (2 at 2.46, 4 at 2.48 and 2 at 2.52 Å), 3 V (2 at 2.50 and 1 at 2.53 Å) and 1 Mo at 2.55 Å [cuboctahedron]", "Co3": "8 Co at 2.44 to 2.57 Å, 1 Mo at 2.48 Å and 3 V at 2.50 Å [anticuboctahedron]"}, "shortest_distances_of_other_pairs_Å": {"V–Mo": 3.46, "V–V": 3.57}, "lowest_mixture_of_other_formulas": [{"formula": "Co", "share_of_atoms": 0.625}, {"formula": "VCo", "space_group": "Pm-3m", "share_of_atoms": 0.25, "formation_energy_eV_per_atom": -0.155, "structure_is_from": "the Materials Project"}, {"formula": "VMo2", "space_group": "I4/mmm", "share_of_atoms": 0.125, "formation_energy_eV_per_atom": -0.131, "structure_is_from": "Alexandria"}], "energy_above_that_mixture_meV_per_atom": 81}, "structure": {"cell": {"a": 5.007, "c": 18.204}, "sites": [["V", "3a", 0, 0, 0], ["V", "3a", 0, 0, 0.2178], ["Mo", "3a", 0, 0, 0.4376], ["Co", "9b", 0.163, 0.837, 0.7739], ["Co", "9b", 0.1679, 0.8321, 0.5523], ["Co", "9b", 0.1709, 0.8291, 0.3287]], "relaxed_in": "r²SCAN", "before_relaxation": {"source": "a calculated one from the Materials Project", "space_group": "R3m", "cell": {"a": 5.034, "c": 18.302}, "sites": [["V", "3a", 0, 0, 0], ["V", "3a", 0, 0, 0.2181], ["Mo", "3a", 0, 0, 0.4379], ["Co", "9b", 0.1622, 0.8378, 0.7744], ["Co", "9b", 0.1683, 0.8317, 0.5527], ["Co", "9b", 0.1718, 0.8282, 0.3284]]}}, "run_times": {"relaxation_and_ground_state": ["r²SCAN single point (12 atoms, 108 k-points, spin-polarised): 58 s on 4 vCPUs (AMD EPYC).", "r²SCAN single point (12 atoms, 320 k-points, spin-polarised, light settings): 5.6 min on 16 vCPUs (AMD EPYC).", "r²SCAN relaxation (12 atoms, 320 k-points, spin-polarised, 5 steps): 22 s on 16 vCPUs (AMD EPYC).", "r²SCAN single point, 17 runs (12 atoms, 320 k-points, light settings): from 17 s to 66 s (spin-polarised) on 4 vCPUs (AMD EPYC), summing to 12 min.", "r²SCAN single point, 47 runs (spin-polarised): from 15 s (12 atoms, 8×8×8 k-mesh, light settings) to 1.7 min (24 atoms, 256 k-points, light settings) on 16 vCPUs (AMD EPYC), summing to 29 min.", "r²SCAN single point with band energies (12 atoms, 700 k-points, bands at 209 k-points, spin-polarised): 43 s on 16 vCPUs (AMD EPYC).", "Together these used 10 vCPU-hours."]}}